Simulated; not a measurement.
{"formula": "KTl2Rh3F12", "space_group": "R-3m", "property": "band gap", "method": {"name": "HSE06, without phonons or spin–orbit coupling, but for the values that name the coupling", "program": "dft", "known_error": "In our tests on 13 compounds of Ru, Rh or Os without moments, to which it gave under 2.3 eV, HSE06's gap was always wider than the measured one, by 0.35 eV on average."}, "notes": ["If this gap lies between the filled and the empty d levels of Rh, excitations within that shell can absorb light far below it.", "The change that spin–orbit coupling makes to the gap is from HSE06 made self-consistent with it.", "In our tests on five halides of Tl or Pb, HSE06's gap with the coupling was 0.4 to 1.0 eV narrower than the measured one.", "Coordinates of k are in the reciprocal axes of the conventional cell."], "structure": {"cell": {"a": 7.364, "c": 18.226}, "sites": [["K", "3a", 0, 0, 0], ["Tl", "6c", 0, 0, 0.3716], ["Rh", "9d", 0.5, 0, 0.5], ["F", "18h", 0.1328, 0.8672, 0.1438], ["F", "18h", 0.1398, 0.8602, 0.7271]], "relaxed_in": "r²SCAN", "starting_structure": "a calculated one from the Alexandria database"}, "values": {"band_gap_eV": 3.22, "gap_type": "indirect, but nearly direct", "valence_top_at": "zone-boundary point k = (0.5, 0, 0.5)", "conduction_bottom_at": "Γ", "least_direct_gap_eV": 3.25, "least_direct_gap_at": "Γ", "band_gap_with_spin_orbit_eV": 3.14, "gap_type_with_spin_orbit": "direct, or nearly so", "least_direct_gap_with_spin_orbit_eV": 3.14}, "ground_state": {"method": "r²SCAN", "program": "dft", "energy_above_hull_meV_per_atom": 3, "band_gap_eV": 1.47, "band_gap_with_spin_orbit_eV": 1.38, "magnetic_order": "none"}, "run_times": {"this_property": ["HSE06 single point (18 atoms, 4×4×4 k-mesh): 29 s on 16 vCPUs (Intel Xeon).", "HSE06 single point with band energies (18 atoms, 16 k-points, bands at 1 k-point): 14 s on 16 vCPUs (Intel Xeon).", "HSE06+SOC single point with band energies (18 atoms, 16 k-points, bands at 1 k-point): 1.9 min on 32 vCPUs (Intel Xeon).", "Together these used 71 vCPU-minutes."]}}